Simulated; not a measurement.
{"formula": "Sc3Ni8Ir", "space_group": "R3m", "property": "electric field gradients and quadrupole couplings", "method": {"name": "r²SCAN", "program": "our DFT code", "known_error": "These runs use our DFT code's usual PAW data, as the ground state did."}, "notes": ["The gradients are for atoms at rest. Vzz is the tensor's principal value of largest size. A coupling is the size of eQVzz/h, for the isotope's tabulated quadrupole moment Q (Stone, IAEA, INDC(NDS)-0833, 2021). A site's number counts its element's sites in the structure's order.", "Spin–orbit coupling is left out, which can move the gradients at and beside Ir. In our tests it moved some heavy elements' by next to nothing, and Bi's in Bi₂Se₃ by over half.", "The gradients are those of the magnetic state, whose order, uneven filling of the orbitals or slight distortion can give a site a gradient or an asymmetry that the structure's symmetry forbids. Where it makes a site's atoms differ, the largest is given. An NQR line leaves out the hyperfine field of that order, which would split it.", "The remaining notes are on the crystal's structure and ground state.", "r²SCAN can give a metal moments that are too large, or that the real one lacks, and can choose the wrong order."], "caution": "Some of these results are doubtful; see the notes after them.", "structure": {"cell": {"a": 4.782, "c": 23.555}, "sites": [["Sc", "3a", 0, 0, 0], ["Sc", "3a", 0, 0, 0.1313], ["Sc", "3a", 0, 0, 0.518], ["Ni", "3a", 0, 0, 0.3194], ["Ni", "3a", 0, 0, 0.8195], ["Ni", "9b", 0.167, 0.833, 0.4024], ["Ni", "9b", 0.1686, 0.8314, 0.9031], ["Ir", "3a", 0, 0, 0.6371]], "relaxed_in": "r²SCAN", "starting_structure": "a calculated one from the Alexandria database"}, "values": {"sites": {"Sc1": {"Vzz_1e21_V_per_m2": 2.39, "asymmetry": 0.0, "isotope": "45Sc", "quadrupole_coupling_size_MHz": 12.7, "highest_NQR_line_MHz": 2.72}, "Sc2": {"Vzz_1e21_V_per_m2": -0.13, "asymmetry": 0.0, "isotope": "45Sc", "quadrupole_coupling_size_MHz": 0.68, "highest_NQR_line_MHz": 0.146}, "Sc3": {"Vzz_1e21_V_per_m2": -0.63, "asymmetry": 0.0, "isotope": "45Sc", "quadrupole_coupling_size_MHz": 3.33, "highest_NQR_line_MHz": 0.713}, "Ni1": {"Vzz_1e21_V_per_m2": 1.6, "asymmetry": 0.0, "isotope": "61Ni", "quadrupole_coupling_size_MHz": 6.26, "highest_NQR_line_MHz": 3.13}, "Ni2": {"Vzz_1e21_V_per_m2": -3.36, "asymmetry": 0.0, "isotope": "61Ni", "quadrupole_coupling_size_MHz": 13.2, "highest_NQR_line_MHz": 6.59}, "Ni3": {"Vzz_1e21_V_per_m2": 2.97, "asymmetry": 0.8, "isotope": "61Ni", "quadrupole_coupling_size_MHz": 11.6, "highest_NQR_line_MHz": 6.41}, "Ni4": {"Vzz_1e21_V_per_m2": -1.51, "asymmetry": 0.99, "isotope": "61Ni", "quadrupole_coupling_size_MHz": 5.91, "highest_NQR_line_MHz": 3.4}, "Ir": {"Vzz_1e21_V_per_m2": 0.28, "asymmetry": 0.0, "Vzz_axis": "along c (towards a neighbouring Sc)", "isotope": "191Ir", "quadrupole_coupling_size_MHz": 5.56, "highest_NQR_line_MHz": 2.78}}}, "ground_state": {"method": "r²SCAN", "program": "our DFT code", "energy_above_hull_meV_per_atom": 46, "magnetic_order": "ferromagnetic"}, "notes_on_the_results": {"notes": ["By Löwdin's projections in our DFT code, Ir's d orbitals hold 8.16 electrons, and dxy + dx²−y² − (dxz + dyz)/2 − dz² is +0.04, with z along the axis of Vzz. These counts move charge from anions to cations, so they compare only between sites with like neighbours, and to about 0.03 electron. A positive imbalance makes Vzz more positive, but uneven p orbitals, which aren't counted, often outweigh it.", "The gradient at Ir is less sure than the known error says.", "The gradient at Ni1, Ni2, Ni3 and Ni4 is less sure than the known error says. In our repeats of gradients over 0.3 × 10²¹ V/m² that passed our other checks, our DFT code's and VASP's sizes differed by over a quarter at 17 of 48 sites of Ni, against 4% of the sites of most other elements.", "At Sc1, Sc2, Sc3, Ni1, Ni2, Ni3 and Ni4, a coarser mesh of k-points may change the gradient by up to a quarter, or by 0.04 × 10²¹ V/m² where it is small.", "Where the asymmetry is near 1, Vzz's sign and axis say little."]}, "run_times": {"this_property": ["Our DFT code, r²SCAN single point with electric field gradients (12 atoms, 1,323 k-points, spin-polarised): 1.9 min on 16 vCPUs (Intel Xeon).", "Our DFT code, r²SCAN single point with electric field gradients on a coarser k-mesh as a check (12 atoms, 784 k-points, spin-polarised): 3.1 min on 4 vCPUs (Intel Xeon).", "Our DFT code, r²SCAN single point (12 atoms, 784 k-points, spin-polarised): 75 s on 16 vCPUs (Intel Xeon).", "Together these used 64 vCPU-minutes."]}}